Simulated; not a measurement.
{"formula": "LaRuSn2", "space_group": "Cmcm", "property": "Bader charges", "method": {"name": "r²SCAN, with Bader's analysis of the density", "program": "our DFT code", "known_error": "In our tests on over 100 crystals, our DFT code's and VASP's mean charges of an element differed by 0.01 e in the median, and by about 0.3 e at most, in perchlorates, where our DFT code's match a calculation with all the electrons."}, "notes": ["Sites are numbered by element in the order of the structure's list, and are given only where an element's atoms differ by 0.05 e or more.", "A Bader charge is not an oxidation state: in a salt it's usually smaller, and in an alloy it also counts how the atoms share the space.", "Our own script averages the atoms' charges, and gives any maximum of the density on a bond between two like atoms of a non-metal or metalloid to those atoms.", "Electrons between the atoms, as in an electride, count as an atom's unless the density has a maximum there.", "The values leave out spin–orbit coupling."], "caution": "The crystal's structure or ground state is in some doubt; see the notes after the results.", "structure": {"cell": {"a": 4.552, "b": 19.085, "c": 4.612}, "sites": [["La", "4c", 0, 0.1135, 0.25], ["Ru", "4c", 0, 0.3221, 0.25], ["Sn", "4c", 0, 0.4558, 0.25], ["Sn", "4c", 0, 0.7494, 0.25]], "relaxed_in": "r²SCAN", "starting_structure": "a calculated one from the Alexandria database"}, "values": {"mean_charges_e": {"La": 1.54, "Ru": -1.06, "Sn": -0.24}, "charges_of_unlike_sites_e": {"Sn1": -0.58, "Sn2": 0.1}, "mean_basin_volumes_Å3": {"La": 24.1, "Ru": 23.1, "Sn": 26.5}}, "ground_state": {"method": "r²SCAN", "program": "our DFT code", "energy_above_hull_meV_per_atom": 53, "magnetic_order": "none"}, "notes_on_the_results": {"notes": ["The remaining notes are on the crystal's structure and ground state.", "Another structure of this formula, one from Alexandria in space group Cmcm too but with its atoms arranged differently, lies 35 meV per atom below the crystal."]}, "run_times": {"this_property": ["Our DFT code, r²SCAN single point with Bader charges (8 atoms, 540 k-points): 84 s on 4 vCPUs (Intel Xeon)."]}}